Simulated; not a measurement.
{"formula": "BaIr2Zn3", "space_group": "Cmcm", "property": "Bader charges", "method": {"name": "r²SCAN, with Bader's analysis of the density", "program": "our DFT code", "known_error": "In our tests on over 100 crystals, our DFT code's and VASP's mean charges of an element differed by 0.01 e in the median, and by about 0.3 e at most, in perchlorates, where our DFT code's match a calculation with all the electrons."}, "notes": ["Sites are numbered by element in the order of the structure's list, and are given only where an element's atoms differ by 0.05 e or more.", "A Bader charge is not an oxidation state: in a salt it's usually smaller, and in an alloy it also counts how the atoms share the space.", "Our own script averages the atoms' charges, and gives any maximum of the density on a bond between two like atoms of a non-metal or metalloid to those atoms.", "Electrons between the atoms, as in an electride, count as an atom's unless the density has a maximum there.", "The values leave out spin–orbit coupling."], "structure": {"cell": {"a": 10.268, "b": 8.053, "c": 5.639}, "sites": [["Ba", "4c", 0, 0.159, 0.25], ["Ir", "8e", 0.2978, 0, 0], ["Zn", "4c", 0, 0.5598, 0.25], ["Zn", "8g", 0.2033, 0.7676, 0.25]], "relaxed_in": "r²SCAN", "starting_structure": "a calculated one from the Alexandria database"}, "values": {"mean_charges_e": {"Ba": 1.26, "Ir": -0.99, "Zn": 0.24}, "charges_of_unlike_sites_e": {"Zn1": 0.29, "Zn2": 0.21}, "mean_basin_volumes_Å3": {"Ba": 26.1, "Ir": 22.9, "Zn": 14.9}}, "ground_state": {"method": "r²SCAN", "program": "our DFT code", "energy_above_hull_meV_per_atom": 8, "magnetic_order": "none"}, "run_times": {"this_property": ["Our DFT code, r²SCAN single point with Bader charges (12 atoms, 360 k-points): 54 s on 4 vCPUs (AMD EPYC)."]}}